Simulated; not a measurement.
{"formula": "GdVO3", "space_group": "Pc", "property": "magnetic ground state among collinear orders", "method": {"name": "r²SCAN+U (U = 1 eV on V)", "program": "dft", "known_error": "On oxides and halides with a U in our tests, it told rightly whether a magnet has a net moment or is an antiferromagnet in 158 of 184, missed measured ordered moments by 0.3 μB on average, and gave an order to 10 of 11 that really have none. Its competing phases and elements may have used one too. Put on one zero, their energies agreed within 0.13 meV per atom in nine of ten, but about one magnetic run in fifty ended in another state."}, "notes": ["The moments are spins alone, and a site's is that within a sphere whose radius is about 0.4 of its atom's shortest bond.", "In our tests on oxides, the gap in r²SCAN with a U missed measured ones by 0.5 eV on average, and was about as often too wide as too narrow.", "With a U, an order of the d orbitals can distort a crystal far more than it really does."], "caution": "Some of these results are doubtful; see the notes after them.", "values": {"magnetic_order": "antiferromagnetic", "kind_of_order_is_decided_in_this_method": true, "net_moment_μB_per_formula_unit": 0.0, "site_moments_μB": {"Gd": [6.86, -6.86], "V": [1.38, -1.38]}}, "structure": {"cell": {"a": 3.996, "b": 3.893, "c": 7.714, "beta": 90.51}, "sites": [["Gd", "2a", 0, 0.1117, 0], ["V", "2a", 0.4984, 0.4467, 0.2988], ["O", "2a", 0.4934, 0.4716, 0.0525], ["O", "2a", 0.4992, 0.0408, 0.815], ["O", "2a", 0.9974, 0.4175, 0.315]], "relaxed_in": "r²SCAN+U (U = 1 eV on V)", "starting_structure": "a calculated one from the Open Quantum Materials Database"}, "ground_state": {"method": "r²SCAN+U", "program": "dft", "energy_above_hull_meV_per_atom": 196}, "notes_on_the_results": {"notes": ["By their coarse meshes of k-points, the list's energies can be several meV off.", "The runs in the list of orders had another structure, spin state or filling of the orbitals than the ground state, so their energies don't measure the coupling of its spins.", "The crystal's structure is within 0.1 Å of space group Pmc2_1.", "The crystal's relaxation began in space group P4mm with 5 atoms in the primitive cell, and didn't keep that symmetry.", "The crystal lies 196 meV per atom above another structure of this formula, one from the Materials Project in space group Pnma.", "V spins are opposed in all of the V–V pairs at 3.89 Å and in all at 4.00 Å. Gd spins are opposed in all of the Gd–Gd pairs at 3.89 Å and in none at 3.95 Å. The pairs of V spins that O bridges at over 140° are V–O–V at 3.89 Å (173 to 174°) and 4.00 Å (170°), all opposed.", "This is the lowest state found from 29 collinear starts. The list's distances and energies, per Gd or V atom, are from rougher runs with fewer k-points, on one structure from earlier in the search, far from the final one. With the two compared states relaxed and with the full k-points, this state lies 46 meV per Gd or V atom below parallel spins. The list leaves out further states, from −60 up. In the list, the states at −22 and 0 are metals.", "Parallel spins gain 35 meV per Gd or V atom by a distortion that changes the crystal's symmetry, to which an opposed order led, and the comparison allows for that.", "The electrons with a U may settle in several states, and this is the lowest that a search found in this cell. The orbitals with a U have less symmetry than the starting structure, and the atoms were free to follow. A run that starts from free atoms' orbitals, with high parallel spins, ends instead in a metal. That lies 27 meV per atom above the lowest state that a search of the orbitals finds, with both on a starting guess that a learned potential had relaxed and DFT hadn't."]}}